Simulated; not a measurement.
{"formula": "NH6PO4", "space_group": "I-42d", "property": "vacancy", "of": {"defect": "O vacancy", "charge": 0}, "method": {"name": "r²SCAN supercell, relaxed in a fixed cell", "program": "dft", "known_error": "In 25 pure metals the vacancy's energy was 0.3 eV from the measured one on average and up to 1.1 eV off, and O's in twelve oxides 0.8 eV and up to 1.9; no alloy or metallic compound was checked, and of magnetic compounds only two oxides, whose O vacancies were 0.3 and 0.9 eV too high."}, "notes": ["Only the neutral defect was calculated, though in a crystal with a gap a charged one may cost less.", "The remaining notes are on the crystal's structure and ground state.", "The gap in r²SCAN is typically 20 to 30% too narrow, by our tests."], "structure": {"cell": {"a": 7.371, "c": 7.633}, "sites": [["N", "4a", 0, 0, 0], ["H", "8d", 0.3551, 0.25, 0.125], ["H", "16e", 0.0185, 0.6136, 0.3264], ["P", "4b", 0, 0, 0.5], ["O", "16e", 0.0881, 0.6493, 0.8632]], "relaxed_in": "r²SCAN", "starting_structure": "a calculated one from the Materials Project"}, "values": {"formation_energy_with_its_atom_put_in_its_element_eV": null, "element_as": null, "change_of_net_moment_muB": null}, "ground_state": {"method": "r²SCAN", "program": "dft", "energy_above_hull_meV_per_atom": 6, "magnetic_order": "none"}, "notes_on_the_results": {"notes": ["Its energy isn't settled. The crystal itself has a lower form, into which the defect lets it relax. With the atom put back, the supercell of 96 atoms relaxes to 3 meV per atom under the crystal, or 0.34 eV in all. There H has moved furthest, by 0.28 Å, and to within 0.1 Å the space group is P1. In a supercell of 96 atoms that repeats every 10.4 Å, the calculation gave 4.43 eV for the vacancy, against O₂ molecules. The vacancy is set against the supercell relaxed without it, which lies 0.34 eV under the undistorted crystal. A lone vacancy's energy in this crystal may be very different, so nothing here counts as a value. A learned potential (PET-OMat) finds the crystal itself ready to distort, as DFT does, so DFT started from the undistorted crystal. Other minima weren't looked for, and one may be lower.", "The remaining notes are on the crystal's structure and ground state.", "The crystal lies 6 meV per atom above another structure of this formula, one from the Materials Project in space group Fdd2, made of separate H₂PO₄ and NH₄ groups."]}, "run_times": {"this_property": ["The learned potential PET-OMat, relaxations of a supercell with a vacancy (95 atoms, 1 defect position): 4.0 min on 16 vCPUs (AMD EPYC).", "r²SCAN relaxation in a fixed cell, 2 runs (2×2×2 k-mesh): 23 s (96 atoms, 8 steps) and 32 s (95 atoms, 11 steps) on 16 vCPUs (AMD EPYC).", "r²SCAN single point, 4 runs: from 18 s (95 atoms, 2×2×2 k-mesh, spin-polarised) to 37 s (95 atoms, 3×3×3 k-mesh) on 16 vCPUs (AMD EPYC), summing to 1.7 min.", "r²SCAN single point, 2 runs (24 atoms): 9 s (32 k-points) and 10 s (108 k-points) on 4 vCPUs (AMD EPYC).", "Together these used 1.8 vCPU-hours.", "Its runs, timed or not, include those on the perfect crystal, but not any shared ones behind its element's energy."]}}